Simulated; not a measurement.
{"series": "Ions by the loss of H from MH2Me, in the gas", "what_changes": "the central atom, M", "about": "These values are gathered from the members' own records, and the series may have further members that aren't given here. A pair of members is compared in the methods that have both. The methods disagree on it if two put it in opposite orders, each by more than any stated margin, and it's otherwise too close to tell if one is within that margin. Signs are counted likewise. A percentage is null where the mean size is within the margin. Agreement between methods doesn't show that they're right.", "quantities": [{"quantity": "the threshold at 0 K of dissociative attachment, with the electron on what is lost, in eV", "methods_and_checks": ["A threshold is the least energy that an electron has to bring for the parts at rest, with no barrier or resonance calculated, and a negative one means that the step gives out energy. Single points in PySCF, in a triple-zeta basis with diffuse functions (quadruple zeta for CCSD(T)), on ωB97X-D3(BJ) structures, with a shared spin–orbit shift and, unless the value is vertical, zero-point energy. A member may never have been made. Each ion has the lowest form that any start reached. Other isomers weren't searched for, and may lie lower. Thresholds of attachment aren't checked against measurements."], "members": [{"member": "e⁻ + BH2Me → BHMe + H⁻", "ωB97M-V": 3.71, "PBE0-D3(BJ)": 3.67, "r²SCAN-D4": 3.54, "B2GP-PLYP-D3(BJ)": 3.85, "CCSD(T)": 3.71}, {"member": "e⁻ + AlH2Me → AlHMe + H⁻", "ωB97M-V": 2.91, "PBE0-D3(BJ)": 2.81, "r²SCAN-D4": 2.75, "B2GP-PLYP-D3(BJ)": 3.02, "CCSD(T)": 2.9}, {"member": "e⁻ + GaH2Me → GaHMe + H⁻", "ωB97M-V": 2.65, "PBE0-D3(BJ)": 2.7, "r²SCAN-D4": 2.63, "B2GP-PLYP-D3(BJ)": 2.85, "CCSD(T)": 2.73}, {"member": "e⁻ + InH2Me → InHMe + H⁻", "ωB97M-V": 2.29, "PBE0-D3(BJ)": 2.31, "r²SCAN-D4": 2.23, "B2GP-PLYP-D3(BJ)": 2.43, "CCSD(T)": 2.31}, {"member": "e⁻ + SiH2Me → SiHMe + H⁻", "ωB97M-V": 1.99, "PBE0-D3(BJ)": 2.38, "r²SCAN-D4": 2.45, "B2GP-PLYP-D3(BJ)": 2.38, "CCSD(T)": 2.14}, {"member": "e⁻ + GeH2Me → GeHMe + H⁻", "ωB97M-V": 1.54, "PBE0-D3(BJ)": 1.8, "r²SCAN-D4": 1.85, "B2GP-PLYP-D3(BJ)": 1.83, "CCSD(T)": 1.66}, {"member": "e⁻ + SnH2Me → SnHMe + H⁻", "ωB97M-V": 1.24, "PBE0-D3(BJ)": 1.41, "r²SCAN-D4": 1.43, "B2GP-PLYP-D3(BJ)": 1.39, "CCSD(T)": 1.26}, {"member": "e⁻ + PH2Me → PHMe + H⁻", "ωB97M-V": 2.68, "PBE0-D3(BJ)": 2.7, "r²SCAN-D4": 2.6, "B2GP-PLYP-D3(BJ)": 2.82, "CCSD(T)": 2.7}, {"member": "e⁻ + AsH2Me → AsHMe + H⁻", "ωB97M-V": 2.3, "PBE0-D3(BJ)": 2.4, "r²SCAN-D4": 2.33, "B2GP-PLYP-D3(BJ)": 2.49, "CCSD(T)": 2.36}, {"member": "e⁻ + SbH2Me → SbHMe + H⁻", "ωB97M-V": 2.02, "PBE0-D3(BJ)": 2.13, "r²SCAN-D4": 2.05, "B2GP-PLYP-D3(BJ)": 2.2, "CCSD(T)": 2.07}], "agreement": {"margin": 0.05, "all methods": {"on_each_member's_sign": {"agree": 10, "disagree": 0}, "on_each_pair's_order": {"agree": 40, "disagree": 2, "too_close_to_tell": 3}}, "PBE0-D3(BJ) against ωB97M-V": {"on_each_member's_sign": {"agree": 10, "disagree": 0}, "on_each_pair's_order": {"agree": 40, "disagree": 1, "too_close_to_tell": 4}, "mean_difference": 0.098, "mean_absolute_difference_as_percent_of_the_mean_size": 5.4, "mean_absolute_difference_in_changes_between_members_as_percent_of_their_mean_size": 20.4}, "r²SCAN-D4 against ωB97M-V": {"on_each_member's_sign": {"agree": 10, "disagree": 0}, "on_each_pair's_order": {"agree": 40, "disagree": 2, "too_close_to_tell": 3}, "mean_difference": 0.053, "mean_absolute_difference_as_percent_of_the_mean_size": 6.5, "mean_absolute_difference_in_changes_between_members_as_percent_of_their_mean_size": 28.6}, "B2GP-PLYP-D3(BJ) against ωB97M-V": {"on_each_member's_sign": {"agree": 10, "disagree": 0}, "on_each_pair's_order": {"agree": 41, "disagree": 0, "too_close_to_tell": 4}, "mean_difference": 0.193, "mean_absolute_difference_as_percent_of_the_mean_size": 8.3, "mean_absolute_difference_in_changes_between_members_as_percent_of_their_mean_size": 10.9}, "CCSD(T) against ωB97M-V": {"on_each_member's_sign": {"agree": 10, "disagree": 0}, "on_each_pair's_order": {"agree": 42, "disagree": 0, "too_close_to_tell": 3}, "mean_difference": 0.051, "mean_absolute_difference_as_percent_of_the_mean_size": 2.3, "mean_absolute_difference_in_changes_between_members_as_percent_of_their_mean_size": 7.3}}}, {"quantity": "the threshold at 0 K of dissociative ionisation, in eV", "methods_and_checks": ["A threshold is the least energy that an electron has to bring for the parts at rest, with no barrier or resonance calculated, and a negative one means that the step gives out energy. Single points in PySCF, in a triple-zeta basis with diffuse functions (quadruple zeta for CCSD(T)), on ωB97X-D3(BJ) structures, with a shared spin–orbit shift and, unless the value is vertical, zero-point energy. A member may never have been made. Each ion has the lowest form that any start reached. Other isomers weren't searched for, and may lie lower. The check that follows covers only the members that are marked as within it. On 16 measured thresholds of dissociative ionisation (of halomethanes, three hydrides and three carbonyls), ωB97M-V is off by a mean of 0.25 eV (2.1%), which passes the limit of 3% that was set beforehand, as do its trends."], "members": [{"member": "e⁻ + BH2Me → BHMe⁺ + H + 2 e⁻", "ωB97M-V": 11.31, "PBE0-D3(BJ)": 11.32, "r²SCAN-D4": 11.35, "B2GP-PLYP-D3(BJ)": 11.3, "CCSD(T)": 11.41}, {"member": "e⁻ + AlH2Me → AlHMe⁺ + H + 2 e⁻", "ωB97M-V": 10.12, "PBE0-D3(BJ)": 10.07, "r²SCAN-D4": 10.17, "B2GP-PLYP-D3(BJ)": 10.08, "CCSD(T)": 10.21}, {"member": "e⁻ + GaH2Me → GaHMe⁺ + H + 2 e⁻", "ωB97M-V": 9.8, "PBE0-D3(BJ)": 9.71, "r²SCAN-D4": 9.85, "B2GP-PLYP-D3(BJ)": 9.73, "CCSD(T)": 9.89}, {"member": "e⁻ + InH2Me → InHMe⁺ + H + 2 e⁻", "ωB97M-V": 9.27, "PBE0-D3(BJ)": 9.13, "r²SCAN-D4": 9.22, "B2GP-PLYP-D3(BJ)": 9.12, "CCSD(T)": 9.27}, {"member": "e⁻ + SiH2Me → SiHMe⁺ + H + 2 e⁻", "ωB97M-V": 11.05, "PBE0-D3(BJ)": 11.12, "r²SCAN-D4": 11.21, "B2GP-PLYP-D3(BJ)": 11.07, "CCSD(T)": 11.25}, {"member": "e⁻ + GeH2Me → GeHMe⁺ (rearranged) + H + 2 e⁻", "note": "GeHMe⁺ has 1 stretched or broken Ge–H bond (2.23 Å) and 1 new C–H contact at a bonding distance (1.11 Å). So this value isn't comparable with an intact ion's.", "ωB97M-V": 10.44, "PBE0-D3(BJ)": 10.56, "r²SCAN-D4": 10.8, "B2GP-PLYP-D3(BJ)": 10.52, "CCSD(T)": 10.7}, {"member": "e⁻ + SnH2Me → SnHMe⁺ (rearranged) + H + 2 e⁻", "note": "SnHMe⁺ has 1 stretched or broken Sn–H bond (2.51 Å) and 1 new C–H contact at a bonding distance (1.10 Å). So this value isn't comparable with an intact ion's.", "ωB97M-V": 9.14, "PBE0-D3(BJ)": 9.15, "r²SCAN-D4": 9.33, "B2GP-PLYP-D3(BJ)": 9.0, "CCSD(T)": 9.2}, {"member": "e⁻ + PH2Me → PHMe⁺ + H + 2 e⁻", "ωB97M-V": 11.99, "PBE0-D3(BJ)": 12.08, "r²SCAN-D4": 12.17, "B2GP-PLYP-D3(BJ)": 12.02, "CCSD(T)": 12.12}, {"member": "e⁻ + AsH2Me → AsHMe⁺ + H + 2 e⁻", "ωB97M-V": 11.49, "PBE0-D3(BJ)": 11.54, "r²SCAN-D4": 11.68, "B2GP-PLYP-D3(BJ)": 11.48, "CCSD(T)": 11.59}, {"member": "e⁻ + SbH2Me → SbHMe⁺ + H + 2 e⁻", "ωB97M-V": 10.77, "PBE0-D3(BJ)": 10.77, "r²SCAN-D4": 10.9, "B2GP-PLYP-D3(BJ)": 10.7, "CCSD(T)": 10.78}], "agreement": {"margin": 0.05, "all methods": {"on_each_member's_sign": {"agree": 10, "disagree": 0}, "on_each_pair's_order": {"agree": 44, "disagree": 1}}, "PBE0-D3(BJ) against ωB97M-V": {"on_each_member's_sign": {"agree": 10, "disagree": 0}, "on_each_pair's_order": {"agree": 44, "disagree": 0, "too_close_to_tell": 1}, "mean_difference": 0.007, "mean_absolute_difference_as_percent_of_the_mean_size": 0.6, "mean_absolute_difference_in_changes_between_members_as_percent_of_their_mean_size": 8.4}, "r²SCAN-D4 against ωB97M-V": {"on_each_member's_sign": {"agree": 10, "disagree": 0}, "on_each_pair's_order": {"agree": 44, "disagree": 1}, "mean_difference": 0.13, "mean_absolute_difference_as_percent_of_the_mean_size": 1.3, "mean_absolute_difference_in_changes_between_members_as_percent_of_their_mean_size": 11.3}, "B2GP-PLYP-D3(BJ) against ωB97M-V": {"on_each_member's_sign": {"agree": 10, "disagree": 0}, "on_each_pair's_order": {"agree": 45, "disagree": 0}, "mean_difference": -0.036, "mean_absolute_difference_as_percent_of_the_mean_size": 0.6, "mean_absolute_difference_in_changes_between_members_as_percent_of_their_mean_size": 7.6}, "CCSD(T) against ωB97M-V": {"on_each_member's_sign": {"agree": 10, "disagree": 0}, "on_each_pair's_order": {"agree": 45, "disagree": 0}, "mean_difference": 0.104, "mean_absolute_difference_as_percent_of_the_mean_size": 1.0, "mean_absolute_difference_in_changes_between_members_as_percent_of_their_mean_size": 7.8}}}, {"quantity": "the threshold at 0 K of dissociative attachment, with the electron on what remains, in eV", "methods_and_checks": ["A threshold is the least energy that an electron has to bring for the parts at rest, with no barrier or resonance calculated, and a negative one means that the step gives out energy. Single points in PySCF, in a triple-zeta basis with diffuse functions (quadruple zeta for CCSD(T)), on ωB97X-D3(BJ) structures, with a shared spin–orbit shift and, unless the value is vertical, zero-point energy. A member may never have been made. Each ion has the lowest form that any start reached. Other isomers weren't searched for, and may lie lower. Thresholds of attachment aren't checked against measurements."], "members": [{"member": "e⁻ + BH2Me → BHMe⁻ + H", "ωB97M-V": 4.42, "PBE0-D3(BJ)": 4.38, "r²SCAN-D4": 4.4, "B2GP-PLYP-D3(BJ)": 4.48, "CCSD(T)": 4.35}, {"member": "e⁻ + AlH2Me → AlHMe⁻ + H", "ωB97M-V": 2.7, "PBE0-D3(BJ)": 2.56, "r²SCAN-D4": 2.66, "B2GP-PLYP-D3(BJ)": 2.71, "CCSD(T)": 2.62}, {"member": "e⁻ + GaH2Me → GaHMe⁻ + H", "ωB97M-V": 2.38, "PBE0-D3(BJ)": 2.33, "r²SCAN-D4": 2.37, "B2GP-PLYP-D3(BJ)": 2.4, "CCSD(T)": 2.38}, {"member": "e⁻ + InH2Me → InHMe⁻ + H", "ωB97M-V": 1.8, "PBE0-D3(BJ)": 1.69, "r²SCAN-D4": 1.7, "B2GP-PLYP-D3(BJ)": 1.69, "CCSD(T)": 1.7}, {"member": "e⁻ + SiH2Me → SiHMe⁻ + H", "ωB97M-V": 2.15, "PBE0-D3(BJ)": 2.12, "r²SCAN-D4": 2.17, "B2GP-PLYP-D3(BJ)": 2.22, "CCSD(T)": 2.16}, {"member": "e⁻ + GeH2Me → GeHMe⁻ + H", "ωB97M-V": 1.6, "PBE0-D3(BJ)": 1.56, "r²SCAN-D4": 1.57, "B2GP-PLYP-D3(BJ)": 1.61, "CCSD(T)": 1.61}, {"member": "e⁻ + SnH2Me → SnHMe⁻ + H", "ωB97M-V": 1.1, "PBE0-D3(BJ)": 1.01, "r²SCAN-D4": 1.02, "B2GP-PLYP-D3(BJ)": 1.01, "CCSD(T)": 1.03}, {"member": "e⁻ + PH2Me → PHMe⁻ + H", "ωB97M-V": 2.58, "PBE0-D3(BJ)": 2.53, "r²SCAN-D4": 2.54, "B2GP-PLYP-D3(BJ)": 2.57, "CCSD(T)": 2.54}, {"member": "e⁻ + AsH2Me → AsHMe⁻ + H", "ωB97M-V": 2.18, "PBE0-D3(BJ)": 2.16, "r²SCAN-D4": 2.18, "B2GP-PLYP-D3(BJ)": 2.17, "CCSD(T)": 2.16}, {"member": "e⁻ + SbH2Me → SbHMe⁻ + H", "ωB97M-V": 1.72, "PBE0-D3(BJ)": 1.69, "r²SCAN-D4": 1.73, "B2GP-PLYP-D3(BJ)": 1.71, "CCSD(T)": 1.69}], "agreement": {"margin": 0.05, "all methods": {"on_each_member's_sign": {"agree": 10, "disagree": 0}, "on_each_pair's_order": {"agree": 42, "disagree": 0, "too_close_to_tell": 3}}, "PBE0-D3(BJ) against ωB97M-V": {"on_each_member's_sign": {"agree": 10, "disagree": 0}, "on_each_pair's_order": {"agree": 42, "disagree": 0, "too_close_to_tell": 3}, "mean_difference": -0.06, "mean_absolute_difference_as_percent_of_the_mean_size": 2.7, "mean_absolute_difference_in_changes_between_members_as_percent_of_their_mean_size": 4.5}, "r²SCAN-D4 against ωB97M-V": {"on_each_member's_sign": {"agree": 10, "disagree": 0}, "on_each_pair's_order": {"agree": 43, "disagree": 0, "too_close_to_tell": 2}, "mean_difference": -0.029, "mean_absolute_difference_as_percent_of_the_mean_size": 1.5, "mean_absolute_difference_in_changes_between_members_as_percent_of_their_mean_size": 4.6}, "B2GP-PLYP-D3(BJ) against ωB97M-V": {"on_each_member's_sign": {"agree": 10, "disagree": 0}, "on_each_pair's_order": {"agree": 43, "disagree": 0, "too_close_to_tell": 2}, "mean_difference": -0.006, "mean_absolute_difference_as_percent_of_the_mean_size": 1.8, "mean_absolute_difference_in_changes_between_members_as_percent_of_their_mean_size": 6.6}, "CCSD(T) against ωB97M-V": {"on_each_member's_sign": {"agree": 10, "disagree": 0}, "on_each_pair's_order": {"agree": 43, "disagree": 0, "too_close_to_tell": 2}, "mean_difference": -0.039, "mean_absolute_difference_as_percent_of_the_mean_size": 1.9, "mean_absolute_difference_in_changes_between_members_as_percent_of_their_mean_size": 4.9}}}]}